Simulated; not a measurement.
{"formula": "K2BaNp2S7", "space_group": "I4/mmm", "property": "band gap", "method": {"name": "HSE06, without phonons or spin–orbit coupling", "program": "dft", "known_error": "We have no test on such magnets, and in our tests on four magnetic dioxides of actinides HSE06 missed the measured gap by 0.3 eV on average."}, "notes": ["HSE06 with spin–orbit coupling isn't set up here for magnets.", "Spin–orbit coupling, which is left out, splits a partly filled f shell, and may change this gap markedly.", "Coordinates of k are in the reciprocal axes of the conventional cell.", "The remaining notes are on the crystal's structure and ground state.", "A partly filled 5f shell has several states in r²SCAN, and a calculation can end in one that is up to 0.1 eV per atom above the lowest, with another gap and another ranking of the magnetic orders.", "The ground state's moments on neptunium are the spins alone, without the orbital moments that spin–orbit coupling brings. The real moments on neptunium, and their order, may be quite different, or they may vanish.", "r²SCAN puts the filled 5f levels of neptunium too high and the empty ones too low, so the real gap may be much wider than r²SCAN's.", "r²SCAN+rVV10 can choose the wrong magnetic order, or give one to a crystal that really has none."], "caution": "The crystal's structure or ground state is in some doubt; see the notes after the results.", "structure": {"cell": {"a": 5.199, "c": 25.598}, "sites": [["K", "4e", 0, 0, 0.1811], ["Ba", "2a", 0, 0, 0], ["Np", "4e", 0, 0, 0.3994], ["S", "2b", 0, 0, 0.5], ["S", "4e", 0, 0, 0.3046], ["S", "8g", 0, 0.5, 0.0911]], "relaxed_in": "r²SCAN+rVV10", "starting_structure": "a calculated one from the Alexandria database"}, "values": {"band_gap_eV": 1.17, "gap_type": "direct", "valence_top_at": "zone-boundary point k = (0.5, 0.5, 0)", "conduction_bottom_at": "zone-boundary point k = (0.5, 0.5, 0)", "least_direct_gap_eV": 1.17, "band_gap_with_spin_orbit_eV": null}, "ground_state": {"method": "r²SCAN+rVV10", "program": "dft", "energy_above_hull_meV_per_atom": 133, "band_gap_eV": 0.43, "magnetic_order": "antiferromagnetic", "kind_of_order_is_decided_in_this_method": false}, "notes_on_the_results": {"notes": ["The remaining notes are on the crystal's structure and ground state.", "The magnetic order is undecided, since the states that were compared may fill their orbitals differently.", "A distortion to a lower symmetry strains the crystal by up to 0.6% and shifts atoms by up to 0.03 Å, which is averaged out in the structure that is given."]}, "run_times": {"this_property": ["HSE06 single point with band energies, 2 runs (12 atoms, 25 k-points, bands at 6 k-points, spin-polarised): 12 to 17 min each on 16 vCPUs.", "PBEsol+U single point, 2 runs (12 atoms, 9 k-points, spin-polarised): 6 to 61 s each on 4 vCPUs (AMD EPYC).", "PBEsol+U search for the lowest filling of the orbitals (12 atoms, 9 k-points, spin-polarised, light settings): 3.2 min on 4 vCPUs (AMD EPYC).", "Together these used 7.9 vCPU-hours."]}}